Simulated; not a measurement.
{"formula": "Ca2CuAu3Ga4", "space_group": "P-4m2", "property": "electric field gradients and quadrupole couplings", "method": {"name": "r²SCAN", "program": "dft", "known_error": "These runs use's own PAW data, which differ from the ground state's."}, "notes": ["The gradients are for atoms at rest. Vzz is the tensor's principal value of largest size. A coupling is the size of eQVzz/h, for the isotope's tabulated quadrupole moment Q (Stone, IAEA, INDC(NDS)-0833, 2021). A site's number counts its element's sites in the structure's order.", "Spin–orbit coupling is left out, which can move the gradients at and beside Au. In our tests it moved some heavy elements' by next to nothing, and Bi's in Bi₂Se₃ by over half."], "caution": "Some of these results are doubtful; see the notes after them.", "values": {"sites": {"Ca": {"Vzz_1e21_V_per_m2": 1.07, "asymmetry": 0.03, "isotope": "43Ca", "quadrupole_coupling_size_MHz": 1.05, "highest_NQR_line_MHz": 0.225}, "Cu": {"Vzz_1e21_V_per_m2": 1.05, "asymmetry": 0.0, "isotope": "63Cu", "quadrupole_coupling_size_MHz": 5.6, "highest_NQR_line_MHz": 2.8}, "Au1": {"Vzz_1e21_V_per_m2": 5.14, "asymmetry": 0.0, "Vzz_axis": "along c", "isotope": "197Au", "quadrupole_coupling_size_MHz": 67.9, "highest_NQR_line_MHz": 34.0}, "Au2": {"Vzz_1e21_V_per_m2": -3.89, "asymmetry": 0.2, "Vzz_axis": "along c (towards a neighbouring Ga)", "isotope": "197Au", "quadrupole_coupling_size_MHz": 51.5, "highest_NQR_line_MHz": 25.9}, "Ga1": {"Vzz_1e21_V_per_m2": -3.13, "asymmetry": 0.0, "isotope": "69Ga", "quadrupole_coupling_size_MHz": 12.9, "highest_NQR_line_MHz": 6.46}, "Ga2": {"Vzz_1e21_V_per_m2": -3.21, "asymmetry": 0.0, "isotope": "69Ga", "quadrupole_coupling_size_MHz": 13.3, "highest_NQR_line_MHz": 6.64}, "Ga3": {"Vzz_1e21_V_per_m2": 1.41, "asymmetry": 0.16, "isotope": "69Ga", "quadrupole_coupling_size_MHz": 5.82, "highest_NQR_line_MHz": 2.92}}}, "structure": {"cell": {"a": 4.267, "c": 10.756}, "sites": [["Ca", "2g", 0, 0.5, 0.2446], ["Cu", "1a", 0, 0, 0], ["Au", "1b", 0.5, 0.5, 0], ["Au", "2g", 0, 0.5, 0.6402], ["Ga", "1c", 0.5, 0.5, 0.5], ["Ga", "1d", 0, 0, 0.5], ["Ga", "2g", 0, 0.5, 0.8752]], "relaxed_in": "r²SCAN", "starting_structure": "a calculated one from the Alexandria database"}, "ground_state": {"method": "r²SCAN", "program": "dft", "energy_above_hull_meV_per_atom": 21, "magnetic_order": "none"}, "notes_on_the_results": {"notes": ["By Löwdin's projections in the DFT code, Au1's d orbitals hold 9.57 electrons, and dxy + dx²−y² − (dxz + dyz)/2 − dz² is 0.00, with z along the axis of Vzz; Au2's d orbitals hold 9.56 electrons, and dxy + dx²−y² − (dxz + dyz)/2 − dz² is 0.00, with z along the axis of Vzz. These counts move charge from anions to cations, so they compare only between sites with like neighbours, and to about 0.03 electron. A positive imbalance makes Vzz more positive, but uneven p orbitals, which aren't counted, often outweigh it.", "The gradient at Au1 and Au2 is less sure than the known error says. Those of linear gold(I) were 11 to 38% too small, and those of square-planar gold(III) up to 1.9 mm/s off, most of all where the measured one is near zero.", "At Ca, Cu, Ga1, Ga2 and Ga3, a coarser mesh of k-points may change the gradient by up to a quarter, or by 0.04 × 10²¹ V/m² where it is small."]}, "run_times": {"this_property": ["r²SCAN single point with electric field gradients (10 atoms, 1,960 k-points): 2.8 min on 4 vCPUs (Intel Xeon).", "r²SCAN single point with electric field gradients on a coarser k-mesh as a check (10 atoms, 968 k-points): 38 s on 4 vCPUs (Intel Xeon).", "r²SCAN single point (10 atoms, 432 k-points): 42 s on 4 vCPUs (AMD EPYC).", "Together these used 17 vCPU-minutes."]}}